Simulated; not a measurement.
{"formula": "SrPa2S6", "space_group": "P-31m", "property": "electric field gradients and quadrupole couplings", "method": {"name": "r²SCAN+rVV10", "program": "dft", "known_error": "In our tests on 74 crystals, 83 quadrupole couplings of various elements lay typically 10% from the measured ones, and within 25% four times in five, though small ones can be far off."}, "notes": ["The gradients are for atoms at rest. Vzz is the tensor's principal value of largest size. A coupling is the size of eQVzz/h, for the isotope's tabulated quadrupole moment Q (Stone, IAEA, INDC(NDS)-0833, 2021). The gradients are calculated with harder PAW data than usual, which can change the gradients at elements other than Pa by about a tenth.", "Spin–orbit coupling is left out, which can move the gradients at and beside Pa. In our tests it moved some heavy elements' by next to nothing, and Bi's in Bi₂Se₃ by over half.", "The remaining notes are on the crystal's structure and ground state.", "Few compounds of Pa have been made, so a missing competing phase is likelier than usual.", "The gap in r²SCAN+rVV10 is typically 20 to 30% too narrow, by our tests.", "With spin–orbit coupling a gap in r²SCAN+rVV10 is usually too narrow, so it needn't be nearer the real one than the gap without."], "values": {"sites": {"Sr": {"Vzz_1e21_V_per_m2": 1.21, "asymmetry": 0.0, "isotope": "87Sr", "quadrupole_coupling_size_MHz": 8.96, "highest_NQR_line_MHz": 1.49}, "Pa": {"Vzz_1e21_V_per_m2": 10.5, "asymmetry": 0.0, "Vzz_axis": "along c"}, "S": {"Vzz_1e21_V_per_m2": -0.65, "asymmetry": 0.74, "isotope": "33S", "quadrupole_coupling_size_MHz": 1.09, "highest_NQR_line_MHz": 0.59}}}, "structure": {"cell": {"a": 6.957, "c": 6.093}, "sites": [["Sr", "1a", 0, 0, 0], ["Pa", "2d", "1/3", "2/3", 0.5], ["S", "6k", 0.3682, 0, 0.2633]], "relaxed_in": "r²SCAN+rVV10", "starting_structure": "a calculated one from the Alexandria database"}, "ground_state": {"method": "r²SCAN+rVV10", "program": "dft", "energy_above_hull_meV_per_atom": 17, "magnetic_order": "none"}, "run_times": {"this_property": ["r²SCAN+rVV10 single point with electric field gradients (9 atoms, 150 k-points, 800 eV cutoff): 1.7 min on 4 vCPUs (Intel Xeon)."]}}